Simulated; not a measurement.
{"material": "amorphous SiO₂/largely crystalline HfO₂ with an oxide layer of Tc", "family": "dipole layers between amorphous silica and largely crystalline hafnia", "design": {"dopant": "Tc", "codopant": null, "share": 50}, "added_cations_1e14_per_cm2": {"Tc": 7.26}, "method": "Learned potentials made this structure. NEP89 quenched the two films, and PET-MAD relaxed them, and then, with every mass set to 25 u, melted the middle of the stack at 5000 K, held it at 3200 K for 4.5 ps, cooled it to 1400 K in 9 ps and then to 100 K, and relaxed it. r²SCAN at 500 eV (PAW, Γ point, dipole correction) then relaxed it for up to 12 steps, towards 0.12 eV/Å. Atoms tagged 0 stayed where the potentials put them, and those tagged 2 moved as one body. The undoped stacks' and crystalline oxides' values were calculated beforehand in the DFT code, with the same PAW files. A threshold shift is the vacuum step of a blank, which is the same stack with a layer of HfO₂, less this stack's. In trials with Tc alone, no chain of bonds joined the silica to the hafnia in 8 of 11 cells. The shift of such a cell is that of two separate faces with the oxide between them, and not of a bonded gate stack.", "check_against_measurements": "This method missed its check: for six elements, differences between mean shifts were 0.32 V off, where 0.25 was allowed and predicting no change gives 0.44. That supports a large change's direction, and not its size. The other quantities are unchecked. No measured shift was compared for Tc.", "limits": "There is no silicon channel, gate metal or fixed charge, and the layer was put at the interface by hand. The potentials have no explicit long-range electrostatics. PET-MAD's energies favour large dipoles more than r²SCAN's do, so it probably exaggerates differences between layers. The slab's free faces can set its gap. The melt's height is fixed by an assumed volume for each oxide, which the added thickness mostly repeats.", "note": "This is one small glass. Its step scatters from glass to glass by 0.6 to 1.2 V, depending on the layer, so only the mean of many is a prediction. A state's shares are as the DFT code divides it among the atoms, and another division would give other shares.", "zero_of_the_shifts": "The blank only adds HfO₂ to HfO₂, which should shift nothing, yet its vacuum step lies 0.26 ± 0.05 V from that of the stack with no layer, for an unknown cause. So the zero of these shifts is unsure by about that much, and those from the blank were mostly more negative than the measured ones.", "left_out_of_the_mean_because": "the gap was under 0.2 eV", "r2SCAN": {"vacuum_step_hafnia_less_silica_eV": 0.217, "slab_gap_eV": 0.029, "highest_filled_state_shares": {"O": 0.96, "Si": 0.0, "Hf": 0.04, "Tc": 0.0}, "lowest_empty_state_shares": {"O": 0.46, "Si": 0.02, "Hf": 0.0, "Tc": 0.52}, "threshold_shift_V": -1.319, "largest_force_left_eV_per_angstrom": 0.083, "dopants": {"Tc": {"effective_coordination_number": 3.89, "oxygen_bond_angstrom": 1.713, "share_of_its_oxygens_on_Si": 0.12, "share_of_its_oxygens_on_Hf": 0.47}}, "Si_O_Si_bridges": 45, "oxygens_on_one_Si": 6, "O_O_bonds": 0}, "structure_from_the_learned_potentials": {"cell_angstrom": [10.5, 10.5, 32.0], "elements": "O Si O Si O O Si Si O Si O Si O O O O Si O O O O Si Si O O O Si O O O O O Si O O O O Si O O O O Si O O Si Si Si O O O Si O O Si O O O O O O Si Si O O O O O Si Si Si Si O O O O O Hf O Hf O Hf O O O O Hf O O O Hf O O O Hf Hf O O O O O Hf O O O Hf O O O O O Hf Hf Hf Hf Hf Hf O O Hf O O O O Hf Hf O Hf O O Hf O Hf O O O O Hf Hf Hf O O O O O O Tc O O O O O Tc O O Tc O O O O Tc Tc O Tc O O O O O O O O Tc O O O O O O Tc", "tags": "110001111000001110101000011001101010100010010100000011001001111111111100121211121111221212211211111221221222122112122122212212122222111122121211111111111111111111111111111111111111", "positions_angstrom": [[2.883, 10.447, 13.027], [7.119, 2.544, 11.083], [5.775, 4.204, 5.403], [0.482, 7.724, 6.046], [7.397, 4.171, 7.413], [3.113, 3.648, 9.712], [5.621, 0.138, 10.685], [4.343, 9.788, 13.367], [7.051, 3.94, 11.909], [7.151, 4.893, 5.966], [1.87, 5.605, 8.282], [2.647, 4.184, 8.292], [4.549, 8.046, 6.304], [10.038, 4.964, 7.278], [7.161, 2.797, 9.499], [7.694, 6.454, 12.803], [5.748, 7.079, 9.754], [0.224, 9.252, 5.502], [7.25, 7.772, 9.723], [6.677, 8.81, 7.417], [5.798, 1.633, 11.28], [1.114, 0.074, 5.954], [10.056, 5.0, 5.646], [2.691, 8.866, 8.207], [0.391, 0.531, 7.323], [1.755, 4.547, 11.66], [2.753, 3.354, 11.221], [0.072, 7.45, 7.622], [1.223, 1.496, 5.173], [10.389, 5.678, 9.868], [0.348, 0.675, 11.979], [8.544, 4.627, 5.142], [3.383, 9.228, 9.632], [0.797, 4.043, 5.166], [2.427, 1.797, 11.284], [3.434, 2.932, 5.458], [6.908, 10.246, 9.762], [5.918, 7.465, 6.935], [4.088, 4.281, 7.556], [10.306, 6.548, 5.164], [7.035, 10.446, 17.113], [8.363, 1.619, 7.508], [0.286, 5.98, 8.302], [10.264, 3.225, 10.947], [2.669, 10.062, 6.008], [9.279, 6.691, 13.217], [9.507, 0.617, 8.13], [7.537, 9.067, 8.763], [5.611, 6.534, 8.228], [2.092, 7.518, 5.994], [8.942, 9.605, 8.235], [4.738, 3.371, 6.36], [8.366, 1.682, 11.656], [9.919, 1.096, 9.595], [7.131, 2.637, 7.897], [1.788, 3.089, 7.42], [9.964, 5.384, 12.487], [5.706, 2.26, 7.13], [6.842, 6.506, 5.998], [5.536, 5.32, 13.544], [4.349, 0.043, 9.67], [9.883, 1.65, 11.09], [6.598, 5.462, 12.24], [5.788, 5.993, 10.945], [4.08, 3.49, 12.172], [4.425, 8.012, 10.028], [5.305, 9.785, 12.057], [2.182, 9.625, 10.667], [1.926, 0.324, 11.756], [0.184, 4.764, 11.215], [1.808, 2.898, 5.782], [3.081, 8.616, 6.642], [4.018, 8.142, 13.651], [1.926, 8.98, 26.854], [9.738, 2.511, 19.478], [5.426, 8.978, 26.85], [5.812, 2.55, 14.315], [0.246, 6.18, 22.584], [3.677, 1.547, 22.004], [3.677, 2.58, 26.416], [5.527, 10.366, 23.096], [3.649, 9.89, 22.553], [0.047, 1.35, 21.847], [4.641, 3.778, 17.421], [3.679, 4.05, 25.025], [7.178, 4.049, 25.034], [3.553, 6.33, 22.706], [1.935, 6.537, 26.798], [5.362, 5.449, 23.092], [0.176, 4.053, 25.037], [7.176, 2.576, 26.421], [8.294, 3.051, 21.809], [8.224, 7.895, 18.37], [8.926, 6.536, 26.805], [4.688, 7.96, 19.985], [0.144, 9.457, 22.339], [7.622, 5.875, 20.941], [9.882, 8.084, 12.996], [3.77, 0.828, 17.705], [1.93, 3.729, 26.846], [7.18, 1.324, 24.834], [8.608, 7.575, 20.456], [3.684, 6.578, 24.84], [0.169, 1.327, 24.839], [0.054, 6.574, 20.354], [5.429, 5.167, 25.322], [0.174, 9.298, 25.04], [7.179, 6.576, 24.843], [9.426, 4.506, 17.104], [3.675, 9.298, 25.033], [8.924, 3.727, 26.854], [2.882, 2.798, 18.253], [2.284, 10.18, 19.266], [3.678, 7.829, 26.427], [4.934, 10.092, 16.818], [0.176, 7.832, 26.434], [8.926, 5.168, 25.33], [9.242, 9.1, 16.124], [5.428, 1.284, 26.786], [7.176, 7.828, 26.43], [3.675, 1.323, 24.834], [8.884, 10.261, 23.203], [7.178, 9.296, 25.036], [5.428, 6.534, 26.8], [1.77, 6.379, 19.33], [0.175, 2.58, 26.424], [4.32, 8.078, 22.163], [5.427, 10.412, 25.317], [0.178, 6.579, 24.848], [8.924, 8.979, 26.858], [1.925, 10.415, 25.323], [5.424, 3.726, 26.847], [7.239, 4.833, 22.483], [4.569, 2.724, 19.751], [1.061, 9.618, 20.594], [9.005, 5.218, 23.244], [1.924, 1.288, 26.791], [8.925, 10.416, 25.324], [7.32, 9.917, 22.037], [1.929, 5.169, 25.324], [1.967, 5.217, 23.198], [8.922, 1.285, 26.797], [3.334, 6.238, 20.665], [0.349, 4.153, 21.45], [9.403, 7.74, 22.358], [3.824, 6.271, 15.851], [0.493, 0.92, 16.431], [9.402, 1.438, 16.478], [1.842, 10.302, 23.215], [9.338, 6.243, 14.904], [3.195, 8.934, 16.233], [0.654, 6.611, 17.381], [3.101, 7.599, 15.129], [8.867, 9.576, 20.756], [4.94, 10.318, 14.754], [5.956, 4.808, 17.978], [1.551, 2.304, 16.749], [7.027, 3.886, 18.886], [0.882, 10.214, 17.654], [3.959, 9.944, 20.493], [7.802, 8.86, 16.944], [4.719, 3.716, 13.842], [6.768, 8.037, 15.896], [9.892, 2.749, 21.134], [6.492, 0.918, 20.802], [2.78, 8.088, 18.941], [1.533, 7.732, 22.592], [1.029, 4.597, 15.45], [1.507, 7.266, 14.738], [6.624, 8.346, 20.914], [5.408, 6.16, 18.953], [0.837, 0.338, 14.902], [10.378, 5.543, 16.204], [6.77, 5.36, 16.617], [2.054, 1.656, 19.566], [5.81, 3.185, 22.136], [3.459, 3.791, 14.919], [5.287, 8.804, 18.244], [2.145, 4.571, 18.647], [5.12, 1.96, 21.18]]}, "structure_after_r2SCAN": {"cell_angstrom": [10.5, 10.5, 32.0], "elements": "O Si O Si O O Si Si O Si O Si O O O O Si O O O O Si Si O O O Si O O O O O Si O O O O Si O O O O Si O O Si Si Si O O O Si O O Si O O O O O O Si Si O O O O O Si Si Si Si O O O O O Hf O Hf O Hf O O O O Hf O O O Hf O O O Hf Hf O O O O O Hf O O O Hf O O O O O Hf Hf Hf Hf Hf Hf O O Hf O O O O Hf Hf O Hf O O Hf O Hf O O O O Hf Hf Hf O O O O O O Tc O O O O O Tc O O Tc O O O O Tc Tc O Tc O O O O O O O O Tc O O O O O O Tc", "tags": "110001111000001110101000011001101010100010010100000011001001111111111100121211121111221212211211111221221222122112122122212212122222111122121211111111111111111111111111111111111111", "positions_angstrom": [[2.812, 10.648, 12.911], [7.035, 2.516, 11.074], [5.775, 4.204, 5.403], [0.482, 7.724, 6.046], [7.397, 4.171, 7.413], [3.142, 3.765, 9.744], [5.565, 0.116, 10.668], [4.174, 9.828, 13.291], [6.917, 3.894, 11.919], [7.151, 4.893, 5.966], [1.87, 5.605, 8.282], [2.647, 4.184, 8.292], [4.549, 8.046, 6.304], [10.038, 4.964, 7.278], [7.132, 2.796, 9.496], [7.51, 6.488, 12.567], [5.713, 7.084, 9.737], [0.224, 9.252, 5.502], [7.22, 7.774, 9.727], [6.677, 8.81, 7.417], [5.711, 1.617, 11.244], [1.114, 0.074, 5.954], [10.056, 5.0, 5.646], [2.691, 8.866, 8.207], [0.391, 0.531, 7.323], [1.624, 4.478, 11.657], [2.65, 3.325, 11.182], [0.072, 7.45, 7.622], [1.223, 1.496, 5.173], [10.35, 5.675, 9.843], [0.263, 0.703, 11.96], [8.544, 4.627, 5.142], [3.347, 9.221, 9.636], [0.797, 4.043, 5.166], [2.245, 1.796, 10.988], [3.434, 2.932, 5.458], [6.858, 10.235, 9.744], [5.918, 7.465, 6.935], [4.088, 4.281, 7.556], [10.306, 6.548, 5.164], [6.533, 10.273, 17.048], [8.363, 1.619, 7.508], [0.286, 5.98, 8.302], [10.072, 3.251, 10.941], [2.669, 10.062, 6.008], [9.068, 6.782, 13.006], [9.507, 0.617, 8.13], [7.537, 9.067, 8.763], [5.611, 6.534, 8.228], [2.092, 7.518, 5.994], [8.942, 9.605, 8.235], [4.738, 3.371, 6.36], [8.267, 1.636, 11.649], [9.892, 1.111, 9.589], [7.131, 2.637, 7.897], [1.788, 3.089, 7.42], [9.84, 5.455, 12.42], [5.706, 2.26, 7.13], [6.842, 6.506, 5.998], [5.317, 5.353, 13.378], [4.295, 0.042, 9.651], [9.78, 1.66, 11.083], [6.433, 5.423, 12.135], [5.66, 5.894, 10.808], [3.88, 3.309, 12.268], [4.399, 8.018, 10.025], [5.21, 9.767, 12.034], [2.12, 9.596, 10.648], [1.822, 0.367, 11.643], [0.074, 4.764, 11.197], [1.808, 2.898, 5.782], [3.081, 8.616, 6.642], [3.626, 8.226, 13.483], [1.058, 8.764, 26.54], [8.982, 2.327, 19.052], [4.558, 8.762, 26.536], [5.594, 2.616, 14.436], [-0.593, 5.957, 22.3], [2.78, 1.298, 21.781], [2.809, 2.365, 26.102], [4.67, 10.252, 22.766], [2.788, 9.647, 22.316], [-0.902, 1.122, 21.458], [3.91, 3.632, 17.357], [2.811, 3.834, 24.711], [6.31, 3.833, 24.72], [2.711, 6.113, 22.41], [1.067, 6.321, 26.484], [4.496, 5.19, 22.773], [-0.692, 3.837, 24.723], [6.308, 2.36, 26.106], [7.407, 2.897, 21.306], [7.628, 7.672, 18.084], [8.058, 6.32, 26.491], [3.886, 7.792, 19.759], [-0.734, 9.276, 22.027], [6.73, 5.693, 20.69], [9.65, 8.179, 12.754], [3.19, 0.855, 17.584], [1.062, 3.513, 26.532], [6.312, 1.108, 24.52], [7.779, 7.349, 20.21], [2.816, 6.362, 24.526], [-0.699, 1.111, 24.525], [-0.788, 6.348, 20.078], [4.561, 4.952, 25.008], [-0.694, 9.083, 24.726], [6.311, 6.361, 24.529], [8.821, 4.406, 16.679], [2.807, 9.082, 24.719], [8.056, 3.512, 26.54], [2.177, 2.649, 18.217], [1.454, 9.956, 19.032], [2.81, 7.614, 26.112], [4.397, 10.129, 16.759], [-0.692, 7.616, 26.119], [8.058, 4.952, 25.016], [8.664, 8.957, 15.851], [4.56, 1.068, 26.472], [6.308, 7.613, 26.116], [2.807, 1.108, 24.52], [8.018, 10.07, 22.892], [6.31, 9.08, 24.722], [4.56, 6.318, 26.485], [0.986, 6.228, 19.127], [-0.693, 2.364, 26.11], [3.538, 7.862, 21.948], [4.559, 10.196, 25.003], [-0.69, 6.363, 24.534], [8.056, 8.764, 26.544], [1.057, 10.2, 25.009], [4.556, 3.51, 26.532], [6.39, 4.589, 22.198], [3.808, 2.774, 19.828], [0.172, 9.353, 20.253], [8.153, 4.973, 22.932], [1.056, 1.072, 26.476], [8.057, 10.2, 25.01], [6.461, 9.76, 21.708], [1.061, 4.953, 25.01], [1.116, 4.99, 22.882], [8.054, 1.07, 26.483], [2.63, 6.077, 20.349], [-0.495, 3.908, 21.118], [8.58, 7.533, 22.085], [3.363, 6.422, 15.712], [-0.064, 0.87, 16.109], [8.84, 1.342, 15.931], [0.955, 10.079, 22.9], [8.956, 6.356, 14.68], [2.634, 9.077, 15.978], [0.057, 6.517, 17.138], [2.64, 7.706, 14.922], [8.024, 9.362, 20.468], [4.713, 10.295, 14.71], [5.259, 4.693, 17.65], [0.915, 2.256, 16.585], [6.424, 3.863, 18.52], [0.16, 10.137, 17.339], [3.075, 9.693, 20.276], [7.247, 8.7, 16.701], [4.536, 3.781, 13.888], [6.164, 7.911, 15.681], [9.033, 2.544, 20.715], [5.606, 0.759, 20.506], [2.002, 7.913, 18.642], [0.734, 7.484, 22.245], [0.557, 4.556, 15.153], [1.087, 7.285, 14.472], [5.792, 8.171, 20.626], [4.758, 6.098, 18.548], [0.499, 0.293, 14.646], [9.878, 5.454, 15.922], [5.89, 5.076, 16.12], [1.287, 1.436, 19.402], [5.01, 2.79, 22.294], [3.21, 3.927, 14.869], [4.53, 8.743, 18.065], [1.353, 4.42, 18.473], [4.292, 1.771, 21.144]]}, "run_times": ["melt and quench of 2 cells with the learned potential PET-MAD, 64 runs (180 atoms): 2,883 to 8,793 s each on 4 vCPUs (AMD EPYC, Intel Xeon).", "r²SCAN relaxation, 114 runs (180 atoms): 167 to 1,161 s each on 16 vCPUs (AMD EPYC, Intel Xeon).", "HSE06 single point, 4 runs (180 atoms): 916 to 1,909 s each on 16 vCPUs (AMD EPYC, Intel Xeon).", "r²SCAN relaxation (180 atoms): 895 s on 16 vCPUs (AMD EPYC)."]}